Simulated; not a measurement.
{"material": "rutile TiO₂, as a (100) film clamped to the lattice of MoO₂", "wanted": "its permittivity, soft modes and gap, as a capacitor's dielectric", "series": ["rutile TiO₂, as a (hkl) film clamped to the lattice of MoO₂: the film's plane changes", "rutile TiO₂, as a (100) film clamped to the lattice of an electrode: the electrode changes", "rutile TiO₂, as a (100) film strained towards the lattice of MoO₂: the share of the misfit changes"], "method": "Plane-wave PAW DFT in VASP 6.6.1 (a patched build, r10), at 0 K and without spin, in a neutral periodic cell, Ti₈O₁₆. It has a cutoff of 600 eV, mostly the GW potentials, a correction for Pulay stress, and 16 k-points, moved a quarter of a step off Γ. The learned potential PET-MAD searched for distortions from 33 shaken starts, and PBEsol relaxed its lowest minimum. Each functional relaxed the atoms and the lattice itself, and went on downhill wherever a vibration at Γ was unstable, alone or with a strain, whose stiffness was taken from the learned potential. So only distortions with this cell's period were tried. The film is a bulk cell with no surfaces, which can stretch and shear out of its plane. Its strain is counted from the stress-free cell's lattice in the same functional, made tetragonal at its own volume, and is positive in tension. The electrode gives only its lattice, which is relaxed in that functional without spin, in a cell that lets its Mo atoms pair. The misfit is between the two crystals' lattices, each averaged to its ideal phase's symmetry. Force constants are by central differences: along all 69 directions in PBEsol, and along the soft and polar ones (12 in r²SCAN+rVV10 and 15 in the LDA) in the others, with PBEsol's between the rest. Optical permittivities and Born charges are by perturbation theory, which VASP doesn't have for meta-GGAs. So each permittivity that is labelled r²SCAN+rVV10 has that functional's structure and forces, but PBEsol's optical part and Born charges on that structure. For fields of 1 MV/cm, the atoms are relaxed at fixed strain under the field's forces on their zero-field Born charges, with the symmetry that the field leaves. Gaps are on a finer mesh through Γ. A hybrid's is for the r²SCAN+rVV10 structure, as PBEsol's gap there plus the hybrid's change from it on a coarse mesh. The dielectric-dependent hybrid is PBE0 with its share of exact exchange set to 1 over PBEsol's mean optical permittivity there.", "definitions": "Permittivities are relative and at fixed strain, for one domain with classical ions at 0 K, and have no part from moving walls, hopping defects or carriers. a, b and c are the conventional axes of the ideal rutile structure, as this cell deforms them. Where it shears them, values along a, b and c are along the three perpendicular directions that lie nearest to them. A mean is a third of the trace. A numerical range is for every force constant being 0.1 eV/Å² stiffer or softer, and a permittivity is given as over a value where a direction that carries a dipole is too flat to resolve. The permittivity between two fields is the change in electric displacement over the change in field, each applied to the relaxed cell. An axis's soft mode is the lowest transverse vibration that gives at least a tenth of the ions' permittivity along it, or else the one that gives most. Where several give about a tenth, a slight change in the forces can change which that is. Even with no strain, a film's plane can split equal vibrations, and so their share. A negative frequency is an imaginary one. A polar distortion is one that allows a polarisation which the ions on their ideal sites wouldn't, and may be only a dopant's off-centring. Shifts are from the nearest ideal sites, less the anions' mean shift. Their polarisation has no part from the electrons, and includes that of the atoms that move around a dopant or vacancy, which isn't ferroelectricity. Space groups hold within 0.012 Å, and coordinations are Hoppe's effective ones. A cell's framework is the bonds of the cations on Ti's sites, up to 1.3 times each one's mean length. The cell counts as its phase while it keeps most of the ideal framework's bonds, gains few others, and keeps roughly its shape, so it may be tilted, distorted, or rebuilt around a dopant.", "known_errors": ["Against measurements, where the first method is judged by marks that were set beforehand. In these checks alone, a cell with any polar distortion counts as having a 1/ε of 0, since none of the measured crystals is ferroelectric.", "1/ε of rutile, anatase, SnO₂ and GeO₂ at room temperature, in r²SCAN+rVV10, PBEsol and the LDA: 7 values are off by a mean 27%, 31% and 21%, or with signs −23%, −31% and −19% (mark 20%). That misses.", "1/ε of rutile, titanates and BaZrO₃ under 50 K, in r²SCAN+rVV10, PBEsol and the LDA: 6 values are off by a mean 32%, 49% and 31%, or with signs −27%, −49% and −2.7% (mark 20%). That misses.", "1/ε between undoped oxides or their axes, in r²SCAN+rVV10, PBEsol and the LDA: 20 changes are off by 23%, 24% and 26% of their mean size (mark 50%); the sign is right in 20, 20 and 20 of 20 (mark 80%). That passes. Scored again afterwards, with each polar cell's own permittivity: 20 changes are off by 24%, 26% and 26% of their mean size; the sign is right in 20, 19 and 20 of 20.", "Anatase's soft mode under strain, with no measurement on strained rutile, in r²SCAN+rVV10, PBEsol and the LDA: 3 changes are off by 113%, 121% and 62% of their mean size (mark 50%); the sign is right in 3, 3 and 3 of 3 (mark 100%). That misses.", "SrTiO₃'s permittivity between ±1 MV/cm at room temperature, from a fit that is probably extrapolated, and which of two directions in rutile a field lowers more, in r²SCAN+rVV10, PBEsol and the LDA: 1 value is off by 39%, 54% and 17%, or with signs 39%, 54% and 17% (mark 30%); the sign is right in 1, 1 and 1 of 1 (mark 100%). That misses.", "Undoped oxides' soft modes at room temperature, in r²SCAN+rVV10, PBEsol and the LDA: 11 values are off by a mean 17%, 27% and 15%, or with signs −14%, −27% and −9% (mark 15%). That misses.", "Lattice constants from rutile to RuO₂, IrO₂ and SnO₂, in r²SCAN+rVV10, PBEsol and the LDA: 6 changes are off by 10%, 17% and 16% of their mean size (mark 20%); the sign is right in 6, 6 and 6 of 6 (mark 100%). That passes.", "Undoped oxides' lattice constants at room temperature, in r²SCAN+rVV10, PBEsol and the LDA: 12 values are off by a mean 0.2%, 0.3% and 1.2%, or with signs −0.2%, −0.3% and −1.2% (mark 0.5%). That passes.", "Undoped oxides' optical permittivity, which for the first method is PBEsol's on its structure, in r²SCAN+rVV10, PBEsol and the LDA: 7 values are off by a mean 15%, 16% and 15%, or with signs 15%, 16% and 15% (mark 10%). That misses.", "Undoped oxides' gaps, mostly optical ones, in HSE06, the dielectric-dependent hybrid, r²SCAN+rVV10, PBEsol and the LDA: 18 values are off by a mean 8%, 6%, 29%, 42% and 40%, or with signs −2.6%, 3.0%, −29%, −42% and −40% (mark 10%); 11 changes are off by 38%, 20%, 38%, 48% and 43% of their mean size (mark 50%); the sign is right in 10, 11, 10, 9 and 10 of 11 (mark 80%). That passes.", "Undoped rutile TiO₂ is much too soft here. Its permittivity in r²SCAN+rVV10 is about 270 along a and 440 along c, against a measured 90 and 167 at room temperature, and 115 and 251 at 4 K (Samara and Peercy). So it probably turns polar too readily with strain or dopants. In PBEsol even the stress-free crystal distorts, by its vibration at (½, ½, ¼), which the real one doesn't.", "A ferroelectric cell's permittivity is that of one frozen domain. So a dopant or strain that makes it more polar can lower it here, and yet raise it at room temperature, by bringing the Curie point nearer. No such permittivity has a check against measurements.", "A finer k-mesh moved a soft mode's force constant by up to 0.1 eV/Å² in rutile, anatase and SrTiO₃, which is about 3% of a permittivity of 100, and 30% of one of 1,000. Equivalent axes can differ by as much. Four cases were repeated whole on finer meshes, which moved their gaps by under 1%.", "In the first 63 repeats in Quantum ESPRESSO, with other potentials, PBEsol's 1/ε differed by a median 3%. Soft crystals differed more: KTaO₃'s permittivity was about 330 here and 2,500 there, and BaO's 109 and 75.", "The learned potential slightly favours polar forms. Of the first 135 cells that were searched again from another seed, two ended lower, by 1 and 4 meV per formula unit. "], "static_permittivity_normal_to_the_film": {"r²SCAN+rVV10": 76.2, "PBEsol": 69.3, "LDA": 91.8}, "static_permittivity_along_a_b_c": {"r²SCAN+rVV10": [76.2, 116, 138], "PBEsol": [69.3, 95.7, 155], "LDA": [91.8, 164, 181]}, "mean_static_permittivity": {"r²SCAN+rVV10": 110, "PBEsol": 107, "LDA": 146}, "optical_permittivity_along_a_b_c": {"PBEsol on the r²SCAN+rVV10 structure": [6.59, 6.96, 8.64], "PBEsol": [6.48, 6.81, 8.53], "LDA": [6.82, 7.23, 8.86]}, "normal to the film": {"static_permittivity's_numerical_range": {"r²SCAN+rVV10": [74.2, 78.2], "PBEsol": [67.7, 71.1], "LDA": [89.1, 94.6]}, "permittivity_between_fields_of_±1_MV_per_cm": {"r²SCAN+rVV10": 79.4, "PBEsol": 71.1, "LDA": 100}, "polarisation_gained_in_each_field_uC_per_cm2": {"r²SCAN+rVV10": [6.94, 6.94], "PBEsol": [6.21, 6.21], "LDA": [8.78, 8.78]}, "energy_stored_in_each_field_J_per_cm3": {"r²SCAN+rVV10": [3.54, 3.54], "PBEsol": [3.13, 3.13], "LDA": [4.59, 4.59]}}, "soft_mode_along_a_b_c_per_cm": {"r²SCAN+rVV10": [165, 126, 189], "PBEsol": [132, 129, 174], "LDA": [159, 126, 170]}, "its_share_of_the_ions'_permittivity": {"r²SCAN+rVV10": [0.42, 0.22, 0.96], "PBEsol": [0.13, 0.23, 0.94], "LDA": [0.93, 0.28, 0.99]}, "the_cell's_lowest_and_highest_optical_vibration_per_cm": {"PBEsol": [46, 798]}, "gap_eV": {"r²SCAN+rVV10": 2.5, "PBEsol": 2.13, "LDA": 2.06, "HSE06": 3.65, "dielectric-dependent hybrid": 3.34}, "dielectric-dependent_hybrid's_share_of_exact_exchange": 0.135, "space_group": {"r²SCAN+rVV10": "C2, barely polar", "PBEsol": "C2, barely polar", "LDA": "C2, barely polar"}, "a_b_c_A": {"r²SCAN+rVV10": [4.551, 4.848, 2.781], "PBEsol": [4.58, 4.846, 2.773], "LDA": [4.497, 4.814, 2.758]}, "angles_deg": {"r²SCAN+rVV10": [90.0, 90.0, 90.0], "PBEsol": [90.0, 90.0, 89.9], "LDA": [90.0, 90.0, 90.0]}, "volume_per_formula_unit_A3": {"r²SCAN+rVV10": 30.67, "PBEsol": 30.77, "LDA": 29.85}, "mean_polar_shift_of_Ti_along_a_b_c_A": {"r²SCAN+rVV10": [0.0, 0.0, 0.001], "PBEsol": [0.0, 0.0, 0.001], "LDA": [0.0, 0.0, 0.0]}, "polarisation_of_the_ions'_shifts_by_formal_charges_uC_per_cm2": {"r²SCAN+rVV10": 0.2, "PBEsol": 0.3, "LDA": 0.1}, "as_a_film": {"normal_along_a_b_c": [1.0, 0.0, 0.0], "electrode's_a_c_A": {"r²SCAN+rVV10": [4.848, 2.781], "PBEsol": [4.846, 2.773], "LDA": [4.814, 2.758]}, "strain_of_a_c_that_sets_the_plane_percent": {"r²SCAN+rVV10": [5.76, -5.76], "PBEsol": [5.49, -5.65], "LDA": [5.77, -5.52]}, "mean_stress_in_the_plane_GPa": {"r²SCAN+rVV10": -9.9, "PBEsol": -9.3, "LDA": -9.2}, "energy_over_the_stress-free_cell_meV_per_formula_unit": {"r²SCAN+rVV10": 168.2, "PBEsol": 150.4, "LDA": 151.8}}, "what_explains_them_in_r²SCAN+rVV10": {"by_element": {"Ti": {"mean_bond_A": 1.931, "shortest_bond_A": 1.863, "coordination": 5.7, "largest_shift_A": 0.11, "mean_PBEsol_born_charge_along_a_b_c_e": [5.42, 5.93, 7.6]}, "O": {"largest_shift_A": 0.11, "mean_PBEsol_born_charge_along_a_b_c_e": [-2.71, -2.96, -3.8]}}, "framework's_bonds": {"ideal": 48, "lost": 0, "new": 0}, "valence_edge": {"over_the_mean_potential_at_the_oxygen_cores_eV": 122.45, "elements'_shares": {"O": 0.92, "Ti": 0.08}}, "conduction_edge": {"over_the_mean_potential_at_the_oxygen_cores_eV": 124.95, "elements'_shares": {"Ti": 0.92, "O": 0.08}}}, "changes": {"from": "rutile TiO₂, as a (100) film at 0% biaxial strain", "1000 over the static permittivity normal to the film": {"r²SCAN+rVV10": 9.4, "PBEsol": 11.0, "LDA": 5.8, "methods_agree_on_the_sign": "yes"}, "1000 over the mean static permittivity": {"r²SCAN+rVV10": 6.0, "PBEsol": 7.4, "LDA": 2.8, "methods_agree_on_the_sign": "yes"}, "the permittivity between fields of ±1 MV/cm normal to the film": {"r²SCAN+rVV10": -131.6, "PBEsol": -192.9, "LDA": -76.0, "methods_agree_on_the_sign": "yes"}, "the gap, in eV": {"r²SCAN+rVV10": 0.29, "PBEsol": 0.26, "LDA": 0.22, "HSE06": 0.25, "dielectric-dependent hybrid": 0.34, "methods_agree_on_the_sign": "yes"}}, "r²SCAN+rVV10_structure": {"cell_A": [[4.551, 4.85, 0.0], [4.551, -4.846, 0.0], [-4.551, -0.002, -5.561]], "fractional_positions": {"Ti": "0.3720 0.8896 0.7498; 0.1382 0.6362 0.2499; 0.8779 0.3603 0.7498; 0.2402 0.2633 0.4998; 0.6117 0.1137 0.2499; 0.9843 0.9980 0.0000; 0.7597 0.7366 0.4998; 0.5157 0.5020 0.0000", "O": "0.3594 0.1791 0.7486; 0.3912 0.5744 0.7520; 0.0531 0.7334 0.4980; 0.4491 0.7657 0.5026; 0.1395 0.3221 0.2476; 0.1123 0.9304 0.2520; 0.1977 0.5146 0.9983; 0.8892 0.0695 0.7486; 0.8608 0.6776 0.7520; 0.5535 0.2369 0.5026; 0.9449 0.2646 0.4980; 0.6082 0.4256 0.2476; 0.3007 0.9837 0.9983; 0.6957 0.0152 0.0013; 0.6396 0.8216 0.2520; 0.8056 0.4861 0.0013"}}, "run_times": ["a search with the learned potential PET-MAD, 3 runs (12 to 24 atoms): 35 to 131 s each on 16 vCPUs (AMD EPYC).", "PBEsol relaxation in VASP, 7 runs (12 to 24 atoms): 153 to 577 s each on 16 vCPUs (AMD EPYC, Intel Xeon).", "PBEsol forces on displaced atoms in VASP, 15 runs (24 atoms): 512 to 1,083 s each on 16 vCPUs (AMD EPYC, Intel Xeon).", "r²SCAN+rVV10 relaxation in VASP, 4 runs (12 to 24 atoms): 631 to 1,492 s each on 16 vCPUs (AMD EPYC, Intel Xeon).", "PBEsol permittivity and Born charges by perturbation theory in VASP, 3 runs (24 atoms): 1,226 to 1,292 s each on 16 vCPUs (AMD EPYC, Intel Xeon).", "r²SCAN+rVV10 forces on displaced atoms in VASP, 8 runs (24 atoms): 730 to 1,371 s each on 16 vCPUs (AMD EPYC, Intel Xeon).", "r²SCAN+rVV10 relaxation under constant forces in VASP, 2 runs (24 atoms): 823 to 1,248 s each on 16 vCPUs (AMD EPYC).", "r²SCAN+rVV10 levels on a fine mesh in VASP (24 atoms): 588 s on 16 vCPUs (AMD EPYC).", "PBEsol relaxation under constant forces in VASP (24 atoms): 312 s on 16 vCPUs (AMD EPYC).", "PBEsol levels on a fine mesh in VASP, 3 runs (24 atoms): 166 to 310 s each on 16 vCPUs (AMD EPYC, Intel Xeon).", "LDA relaxation in VASP, 5 runs (12 to 24 atoms): 316 to 1,211 s each on 16 vCPUs (AMD EPYC).", "LDA forces on displaced atoms in VASP, 4 runs (24 atoms): 286 to 633 s each on 16 vCPUs (AMD EPYC, Intel Xeon).", "LDA permittivity and Born charges by perturbation theory in VASP (24 atoms): 981 s on 16 vCPUs (Intel Xeon).", "LDA relaxation under constant forces in VASP (24 atoms): 595 s on 16 vCPUs (AMD EPYC).", "LDA levels on a fine mesh in VASP (24 atoms): 176 s on 16 vCPUs (Intel Xeon).", "HSE06 single point in VASP, 2 runs (24 atoms): 667 to 754 s each on 32 vCPUs (AMD EPYC).", "dielectric-dependent hybrid single point in VASP (24 atoms): 511 s on 32 vCPUs (AMD EPYC)."]}